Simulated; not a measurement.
{"formula": "BaAl(BO3)F2", "space_group": "P-62c", "property": "point defect", "of": {"defect": "V on Al's site"}, "method": {"name": "HSE06 supercell at one k-point, with the atoms held where r²SCAN left them after a search in PBEsol, and corrected for its size", "program": "VASP 6.6.1, with our DFT code for the band gap and the permittivities, and pydefect 0.10.1 for the correction", "known_error": "Twelve levels of V to Ni in five semiconductors, none an oxide or halide, lay 0.2 eV too near the valence band on average and up to 0.75."}, "notes": ["Charges from +2 to −2 were calculated, in a supercell of 64 atoms whose images lie 9.8 Å apart. There, at one mean-value k-point, away from Γ, VASP relaxed 27 defect structures with PBEsol, and then, with r²SCAN, the best at each charge that the defect held. A relaxation stops, often at its first step in the second functional, once it is predicted to gain under 4 meV more in the first or 8 meV in the second, and that gain is counted. One that runs out of steps may have up to 50 meV left. The size correction (after Kumagai and Oba) uses a static permittivity of 8.7 to 9.3 by axis.", "VASP then ran HSE06 on five of the defect's structures and on the perfect cell, with the atoms held. Those are the states that were stable in r²SCAN or might become so, with any other spin that lay lowest in PBEsol but that neither of the two could hold, and the hybrid hasn't tested any other charge. The valence-band top is the perfect cell's highest level, moved by r²SCAN's step from its k-point to the true top, and the gap of 8.3 eV is HSE06's by our DFT code.", "Only the nearest neighbours are listed, so longer bonds may be left out.", "The remaining notes are on the crystal's structure and ground state.", "The gap in r²SCAN is typically 20 to 30% too narrow, by our tests."], "caution": "Some of these results are doubtful; see the notes after them.", "values": {"host_band_gap_eV": 8.3, "stable_charges": [2, 1, 0, -1, -2], "transition_levels": [{"charges": "+2/+1", "above_valence_band_eV": 1.29, "below_conduction_band_eV": 7.01}, {"charges": "+1/0", "above_valence_band_eV": 3.05, "below_conduction_band_eV": 5.25}, {"charges": "0/-1", "above_valence_band_eV": 5.64, "below_conduction_band_eV": 2.66}, {"charges": "-1/-2", "above_valence_band_eV": 8.17, "below_conduction_band_eV": 0.13}]}, "structure": {"cell": {"a": 4.887, "c": 9.373}, "sites": [["Ba", "2a", 0, 0, 0], ["Al", "2c", "1/3", "2/3", 0.25], ["B", "2d", "2/3", "1/3", 0.25], ["O", "6h", 0.3829, 0.0555, 0.25], ["F", "4f", "1/3", "2/3", 0.0538]], "relaxed_in": "r²SCAN", "starting_structure": "a measured one from the Crystallography Open Database"}, "ground_state": {"method": "r²SCAN", "program": "our DFT code", "energy_above_hull_meV_per_atom": 0, "magnetic_order": "none"}, "notes_on_the_results": {"notes": ["As the Fermi level rises through the gap, the defect's charge goes from +2 to +1, then 0, then −1, then −2. (+2/+1) lies 1.29 eV above the valence-band top and 7.01 eV below the conduction-band bottom. (+1/0) lies 3.05 eV above the valence-band top and 5.25 eV below the conduction-band bottom. (0/−1) lies 5.64 eV above the valence-band top and 2.66 eV below the conduction-band bottom. (−1/−2) lies 8.17 eV above the valence-band top and 0.13 eV below the conduction-band bottom.", "Counting from the valence-band top, the study from r²SCAN's energies, in the same gap, has (+2/+1) at 1.86 eV; (+1/0) at 3.44 eV; (0/−1) at 5.77 eV; (−1/−2) at 8.08 eV.", "At a charge of +2, it has 3 O at 1.74 Å and 2 F at 1.85 Å, where Al had 3 O at 1.79 Å and 2 F at 1.84 Å. At a charge of +1, with one unpaired electron and 92% of the atoms' spin on one V, it has 3 O at 1.78 to 1.84 Å and 2 F at 1.91 Å, where Al had 3 O at 1.79 Å and 2 F at 1.84 Å. At a charge of 0, with two unpaired electrons and 96% of the atoms' spin on one V, it has 3 O at 1.89 Å and 2 F at 2.00 Å, where Al had 3 O at 1.79 Å and 2 F at 1.84 Å. At a charge of −1, with three unpaired electrons and 97% of the atoms' spin on one V, it has 3 O at 2.00 to 2.06 Å and 2 F at 2.06 Å, where Al had 3 O at 1.79 Å and 2 F at 1.84 Å. At a charge of −2, with four unpaired electrons and 93% of the atoms' spin on one V, it has 3 O at 2.10 to 2.13 Å and 2 F at 2.14 Å, where Al had 3 O at 1.79 Å and 2 F at 1.84 Å.", "Where V has a partly filled d or f shell, its levels are less sure, since its structures and spins come from semilocal functionals, and a hybrid too can misplace such a shell. That near the conduction-band bottom, and at so high a charge, (−1/−2) may not lie in the gap at all, given the error of the correction for the cell's size.", "In the study in r²SCAN, the last electron at a charge of −2 is bound hardly more deeply, if at all, than one that traps itself in the perfect crystal, which gains 1.10 eV with its self-interaction avoided. So it may belong or pass to the host, and that charge may not be stable. HSE06 often makes so wide a gap too narrow, by a few tenths of an eV or, in the widest, by over 2 eV, so levels may lie further from one edge or both than is given, and one just inside the true gap may be missed.", "The remaining notes are on the crystal's structure and ground state.", "The crystal's relaxation began in space group P-6 with 16 atoms in the primitive cell, and ended within 0.03 Å of the higher symmetry of space group P-62c."]}, "run_times": {"this_property": ["Our DFT code, r²SCAN single point (16 atoms, 75 k-points): 14 s on 4 vCPUs (AMD EPYC).", "Our DFT code, HSE06 single point with band energies (16 atoms, 32 k-points, bands at 2 k-points): 30 s on 16 vCPUs (AMD EPYC).", "Our DFT code, r²SCAN single point with band energies (16 atoms, 108 k-points, bands at 4 k-points): 13 s on 4 vCPUs (AMD EPYC).", "Our DFT code, r²SCAN DFPT Γ-point phonons, permittivity and Born charges with their ground state (16 atoms, 75 k-points, further k-points of its own for the field's response): 26 s on 16 vCPUs (AMD EPYC).", "pydefect, finite-size charge corrections, 28 runs: 2 to 4 s each on 4 vCPUs (AMD EPYC), summing to 79 s.", "Its runs, timed or not, include those on the perfect crystal, and the semilocal search for the defect's structures."]}}